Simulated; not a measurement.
{"formula": "VF3", "space_group": "I4_1/a", "property": "electric field gradients and quadrupole couplings", "method": {"name": "r²SCAN+U (U = 1 eV on V)", "program": "dft", "known_error": "In our tests on 74 crystals, none a known magnet or with a U, 83 quadrupole couplings lay typically 10% from the measured ones, but small ones can be far off, and in four salts with nearly degenerate d orbitals Fe's Mössbauer splittings were mostly 1.6 to 3 times too large."}, "notes": ["The gradients are for atoms at rest. Vzz is the tensor's principal value of largest size. A coupling is the size of eQVzz/h, for the isotope's tabulated quadrupole moment Q (Stone, IAEA, INDC(NDS)-0833, 2021). A site's number counts its element's sites in the structure's order.", "The gradients are those of the magnetic state, whose order, uneven filling of the orbitals or slight distortion can give a site a gradient or an asymmetry that the structure's symmetry forbids. Where it makes a site's atoms differ, the largest is given. An NQR line leaves out the hyperfine field of that order, which would split it.", "The remaining notes are on the crystal's structure and ground state.", "In our tests on five chlorides and bromides, the gap in r²SCAN with a U was up to 1.5 eV too narrow. We have tested no fluoride, whose gap may be several eV too narrow.", "r²SCAN+U can choose the wrong magnetic order, or give one to a crystal that really has none.", "With a U, an order of the d orbitals can distort a crystal far more than it really does."], "caution": "The crystal's structure or ground state is in some doubt; see the notes after the results.", "values": {"sites": {"V": {"Vzz_1e21_V_per_m2": -8.19, "asymmetry": 0.34, "Vzz_axis": "at 80° to its shortest bond (to F)", "isotope": "51V", "quadrupole_coupling_size_MHz": 10.3, "highest_NQR_line_MHz": 2.18}, "F1": {"Vzz_1e21_V_per_m2": 9.6, "asymmetry": 0.1}, "F2": {"Vzz_1e21_V_per_m2": 9.41, "asymmetry": 0.18}}}, "structure": {"origin_choice": 2, "cell": {"a": 7.322, "c": 10.391}, "sites": [["V", "8c", 0, 0, 0], ["F", "8e", 0, 0.25, 0.3107], ["F", "16f", 0.1863, 0.0622, 0.1213]], "relaxed_in": "r²SCAN+U (U = 1 eV on V)", "starting_structure": "a calculated one from the Open Quantum Materials Database"}, "ground_state": {"method": "r²SCAN+U", "program": "dft", "energy_above_hull_meV_per_atom": 15, "magnetic_order": "ferromagnetic"}, "notes_on_the_results": {"notes": ["By Löwdin's projections, V's d orbitals hold 3.05 electrons, and dxy + dx²−y² − (dxz + dyz)/2 − dz² is −0.60, with z along the axis of Vzz. These counts move charge from anions to cations, so they compare only between sites with like neighbours, and to about 0.03 electron. A positive imbalance makes Vzz more positive, but uneven p orbitals, which aren't counted, often outweigh it.", "The remaining notes are on the crystal's structure and ground state.", "The crystal's structure is within 0.1 Å of space group Fd-3m.", "The crystal's relaxation began in space group Fd-3m with 16 atoms in the primitive cell, and didn't keep that symmetry.", "The crystal lies 15 meV per atom above another structure of this formula, one from the Materials Project in space group R-3c.", "The electrons with a U may settle in several states, and this is the lowest that a search found in this cell."]}, "run_times": {"this_property": ["r²SCAN+U single point with electric field gradients (16 atoms, 144 k-points, spin-polarised): 16 s on 16 vCPUs (AMD EPYC).", "r²SCAN+U single point (16 atoms, 144 k-points, spin-polarised): 20 s on 16 vCPUs (AMD EPYC).", "Together these used 9.6 vCPU-minutes."]}}